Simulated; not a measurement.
{"material": "amorphous SiO₂/largely crystalline HfO₂ with an oxide layer of 50% V and 50% W", "family": "dipole layers between amorphous silica and largely crystalline hafnia", "design": {"dopant": "V", "codopant": "W", "share": 50}, "added_cations_1e14_per_cm2": {"V": 3.63, "W": 3.63}, "method": "Learned potentials made this structure. NEP89 quenched the two films, and PET-MAD relaxed them, and then, with every mass set to 25 u, melted the middle of the stack at 5000 K, held it at 3200 K for 4.5 ps, cooled it to 1400 K in 9 ps and then to 100 K, and relaxed it. r²SCAN at 500 eV (PAW, Γ point, dipole correction) then relaxed it for up to 12 steps, towards 0.12 eV/Å. Atoms tagged 0 stayed where the potentials put them, and those tagged 2 moved as one body. The undoped stacks' and crystalline oxides' values were calculated beforehand in the DFT code, with the same PAW files. A threshold shift is the vacuum step of a blank, which is the same stack with a layer of HfO₂, less this stack's. Each film's order is measured by the strongest Bragg peak of its outermost 12 cations, which is 1 in a perfect crystal. With only that many atoms, even a glass has a sizeable peak by chance. They are mostly atoms that are held during the melt, so either film can be less ordered nearer the layer. A cell counts only if a chain of bonds to oxygen joins the silica to the hafnia. By our own rule, a bond is within 1.25 times the sum of two covalent radii, or 3.1 Å for Ag, Cd, Hg, Tl, Pb, Bi and Po. This test wasn't applied to the blank's cells, or to those of the check against measurements.", "check_against_measurements": "This method missed its check: for six elements, differences between mean shifts were 0.32 V off, where 0.25 was allowed and predicting no change gives 0.44. That supports a large change's direction, and not its size. The other quantities are unchecked. No measured shift was compared for V. No measured shift was compared for W.", "limits": "There is no silicon channel, gate metal or fixed charge, and the layer was put at the interface by hand. The potentials have no explicit long-range electrostatics. PET-MAD's energies favour large dipoles more than r²SCAN's do, so it probably exaggerates differences between layers. The slab's free faces can set its gap. The melt's height is fixed by an assumed volume for each oxide, which the added thickness mostly repeats.", "zero_of_the_shifts": "The blank only adds HfO₂ to HfO₂, which should shift nothing, yet its vacuum step lies 0.26 ± 0.05 V from that of the stack with no layer, for an unknown cause. So the zero of these shifts is unsure by about that much, and those from the blank were mostly more negative than the measured ones. This layer's mean shift is negative from the blank and positive from the stack with no layer, so the calculation doesn't show which way it moves a threshold.", "threshold_shift_of_all_cells_V": {"mean": -0.227, "standard_error": 0.069, "cells": 107, "mean_from_the_stack_with_no_layer": 0.031}, "r2SCAN": {"vacuum_step_hafnia_less_silica_eV": -1.079, "slab_gap_eV": 2.228, "highest_filled_state_shares": {"Si": 0.0, "O": 0.96, "Hf": 0.04, "V": 0.0, "W": 0.0}, "lowest_empty_state_shares": {"Si": 0.02, "O": 0.27, "Hf": 0.0, "V": 0.69, "W": 0.02}, "threshold_shift_V": -0.188, "largest_force_left_eV_per_angstrom": 0.104, "dopants": {"V": {"effective_coordination_number": 3.64, "oxygen_bond_angstrom": 1.712, "share_of_its_oxygens_on_Si": 0.44, "share_of_its_oxygens_on_Hf": 0.19}, "W": {"effective_coordination_number": 4.26, "oxygen_bond_angstrom": 1.818, "share_of_its_oxygens_on_Si": 0.12, "share_of_its_oxygens_on_Hf": 0.65}}, "strongest_Bragg_peak_of_the_outermost": {"Hf": 1.0, "Si": 0.69}, "fewest_bonds_to_cut_to_part_the_films": 6, "Si_O_Si_bridges": 43, "oxygens_on_one_Si": 10, "O_O_bonds": 0}, "structure_from_the_learned_potentials": {"cell_angstrom": [10.5, 10.5, 30.0], "elements": "Si O Si O O O O O O Si O O Si O O O Si O O O Si O O O Si O O O O O Si O Si Si Si Si Si Si O O O O O Si Si O O O Si O O Si O Si Si O O Si O Si O O O O Si O O O O O Si O O O O Hf O O O O Hf O O Hf O Hf Hf O O O O O Hf O Hf O Hf O Hf Hf Hf O Hf O Hf O Hf O Hf O O Hf O O Hf O Hf O O O O O O Hf Hf Hf Hf O O O O Hf O O O O O O O O O Hf O O O O O V O W W O W O O V O O V O O W O O O V O O O O O O O O", "tags": "110101100111101110000000111110101111000111001001001010011001101110010001122221121222121211112112111212122211222112112211121112211222222211112212111111111111111111111111111111", "positions_angstrom": [[5.737, 4.833, 13.174], [5.744, 4.894, 14.81], [9.562, 9.841, 6.346], [3.075, 3.712, 14.836], [8.583, 8.67, 5.738], [8.918, 6.01, 9.441], [0.347, 3.172, 14.423], [3.155, 3.699, 7.901], [9.185, 4.072, 5.641], [3.399, 4.756, 11.194], [3.828, 0.625, 9.193], [1.314, 9.786, 9.681], [7.548, 8.611, 9.514], [2.905, 9.26, 7.634], [3.917, 9.048, 10.244], [6.268, 2.964, 10.124], [2.854, 9.779, 9.166], [1.441, 1.63, 7.337], [7.373, 2.01, 5.82], [2.531, 6.176, 7.351], [7.741, 3.559, 6.272], [5.068, 5.57, 7.631], [2.299, 7.861, 5.41], [6.284, 1.317, 8.092], [9.824, 0.326, 12.554], [1.023, 2.706, 9.54], [9.115, 9.076, 9.628], [4.394, 5.43, 12.372], [8.211, 0.181, 12.913], [8.574, 0.166, 7.363], [7.366, 9.652, 13.889], [7.752, 3.458, 7.928], [4.962, 10.349, 10.156], [7.261, 2.385, 9.004], [5.28, 2.533, 11.338], [0.358, 1.658, 15.091], [7.122, 0.737, 6.836], [2.515, 6.272, 5.733], [0.587, 4.054, 7.356], [5.226, 0.915, 11.378], [9.379, 3.875, 19.202], [3.564, 5.5, 9.773], [2.121, 0.061, 5.432], [1.067, 1.28, 5.768], [7.741, 7.078, 12.214], [4.037, 5.784, 5.256], [10.129, 0.573, 5.433], [0.558, 7.336, 10.241], [3.575, 5.255, 8.185], [0.416, 9.106, 6.858], [5.86, 3.293, 12.665], [7.108, 8.424, 6.437], [6.915, 5.781, 12.682], [5.492, 5.781, 6.07], [1.964, 9.177, 6.308], [6.437, 9.802, 9.729], [5.783, 9.621, 14.128], [1.657, 3.068, 8.073], [7.347, 8.009, 7.996], [10.098, 2.605, 10.377], [7.199, 7.648, 10.797], [6.373, 9.893, 6.277], [2.045, 5.245, 11.894], [9.261, 6.539, 12.041], [0.095, 8.899, 10.33], [0.985, 2.749, 5.059], [1.237, 5.369, 5.185], [8.718, 2.026, 9.674], [6.233, 7.219, 5.804], [6.572, 4.59, 5.744], [0.334, 4.105, 5.756], [7.785, 8.162, 13.405], [1.292, 4.628, 16.6], [2.329, 8.162, 23.121], [0.566, 3.228, 24.936], [4.077, 7.048, 23.408], [5.823, 5.642, 22.922], [0.57, 1.556, 21.305], [3.92, 1.648, 21.236], [7.582, 0.422, 24.873], [5.676, 0.242, 20.739], [4.074, 3.232, 24.934], [0.572, 0.42, 24.879], [4.071, 1.797, 23.409], [8.311, 9.152, 17.94], [0.578, 7.045, 23.414], [9.151, 5.376, 20.723], [7.569, 3.231, 24.932], [7.671, 1.656, 21.198], [0.575, 4.305, 21.064], [2.216, 1.541, 19.288], [9.66, 1.612, 16.181], [9.32, 4.381, 24.509], [4.207, 0.131, 16.269], [5.845, 5.821, 20.821], [2.316, 0.385, 22.924], [9.147, 0.152, 20.845], [1.966, 9.412, 18.595], [7.702, 2.636, 19.273], [2.319, 4.38, 24.509], [2.305, 0.135, 20.768], [5.821, 2.913, 23.114], [0.552, 7.803, 19.592], [4.07, 5.672, 24.875], [0.567, 1.795, 23.407], [4.084, 8.48, 24.936], [4.395, 8.723, 15.362], [7.443, 9.644, 20.487], [5.822, 4.382, 24.503], [7.577, 8.481, 24.934], [5.828, 8.165, 23.112], [2.541, 5.939, 17.571], [9.445, 1.358, 19.263], [9.32, 5.641, 22.928], [2.433, 5.411, 20.87], [7.251, 4.351, 20.368], [9.33, 9.633, 24.505], [9.331, 8.163, 23.121], [4.316, 4.384, 20.464], [5.365, 2.423, 15.28], [7.612, 6.677, 21.38], [0.582, 8.478, 24.941], [5.746, 1.888, 19.446], [3.883, 2.735, 19.403], [0.555, 2.836, 19.707], [7.573, 1.797, 23.403], [5.83, 9.63, 24.504], [5.512, 9.855, 18.744], [3.998, 9.662, 20.836], [5.825, 0.388, 22.922], [7.568, 5.674, 24.881], [7.577, 7.048, 23.408], [4.074, 0.422, 24.878], [2.319, 2.909, 23.124], [9.326, 0.388, 22.918], [2.314, 5.637, 22.926], [0.714, 6.821, 21.311], [2.309, 9.277, 15.294], [4.061, 6.708, 21.358], [2.156, 7.892, 12.497], [0.572, 5.67, 24.886], [2.329, 9.631, 24.51], [7.566, 1.153, 17.533], [9.32, 2.915, 23.116], [2.302, 6.736, 19.358], [9.449, 6.745, 19.361], [0.798, 7.294, 17.332], [1.526, 4.36, 14.958], [5.997, 8.226, 16.649], [1.545, 8.923, 16.901], [3.645, 1.583, 15.404], [4.418, 5.293, 17.178], [5.375, 3.927, 16.415], [3.985, 7.17, 14.192], [3.272, 7.686, 16.88], [2.705, 6.58, 13.136], [10.491, 9.811, 16.783], [10.012, 4.137, 10.894], [8.696, 0.219, 16.791], [10.216, 1.602, 11.644], [4.094, 2.79, 17.305], [6.608, 8.576, 18.29], [0.124, 0.548, 13.957], [0.389, 9.526, 20.644], [10.345, 9.475, 11.84], [9.986, 5.901, 10.589], [3.509, 1.098, 13.786], [1.474, 5.982, 14.351], [2.213, 4.138, 19.092], [6.768, 3.759, 17.464], [8.024, 10.034, 15.379], [3.809, 3.2, 11.078], [1.785, 1.56, 15.887], [6.187, 7.066, 19.171]]}, "structure_after_r2SCAN": {"cell_angstrom": [10.5, 10.5, 30.0], "elements": "Si O Si O O O O O O Si O O Si O O O Si O O O Si O O O Si O O O O O Si O Si Si Si Si Si Si O O O O O Si Si O O O Si O O Si O Si Si O O Si O Si O O O O Si O O O O O Si O O O O Hf O O O O Hf O O Hf O Hf Hf O O O O O Hf O Hf O Hf O Hf Hf Hf O Hf O Hf O Hf O Hf O O Hf O O Hf O Hf O O O O O O Hf Hf Hf Hf O O O O Hf O O O O O O O O O Hf O O O O O V O W W O W O O V O O V O O W O O O V O O O O O O O O", "tags": "110101100111101110000000111110101111000111001001001010011001101110010001122221121222121211112112111212122211222112112211121112211222222211112212111111111111111111111111111111", "positions_angstrom": [[5.697, 4.823, 13.12], [5.682, 4.895, 14.747], [9.562, 9.841, 6.346], [2.996, 3.704, 14.747], [8.583, 8.67, 5.738], [8.874, 5.988, 9.462], [0.263, 3.159, 14.316], [3.155, 3.699, 7.901], [9.185, 4.072, 5.641], [3.357, 4.718, 11.169], [3.814, 0.616, 9.193], [1.31, 9.75, 9.68], [7.548, 8.617, 9.504], [2.905, 9.26, 7.634], [3.926, 9.031, 10.226], [6.243, 2.974, 10.097], [2.85, 9.763, 9.169], [1.441, 1.63, 7.337], [7.373, 2.01, 5.82], [2.531, 6.176, 7.351], [7.741, 3.559, 6.272], [5.068, 5.57, 7.631], [2.299, 7.861, 5.41], [6.284, 1.317, 8.092], [9.765, 0.288, 12.507], [1.005, 2.712, 9.533], [9.117, 9.067, 9.601], [4.34, 5.396, 12.338], [8.142, 0.138, 12.805], [8.574, 0.166, 7.363], [7.291, 9.648, 13.819], [7.752, 3.458, 7.928], [4.959, 10.339, 10.142], [7.251, 2.385, 8.998], [5.258, 2.522, 11.302], [0.26, 1.664, 15.031], [7.122, 0.737, 6.836], [2.515, 6.272, 5.733], [0.587, 4.054, 7.356], [5.226, 0.906, 11.356], [9.207, 3.922, 19.105], [3.538, 5.496, 9.768], [2.121, 0.061, 5.432], [1.067, 1.28, 5.768], [7.711, 7.068, 12.195], [4.037, 5.784, 5.256], [10.129, 0.573, 5.433], [0.522, 7.3, 10.23], [3.575, 5.255, 8.185], [0.416, 9.106, 6.858], [5.832, 3.284, 12.625], [7.108, 8.424, 6.437], [6.864, 5.768, 12.607], [5.492, 5.781, 6.07], [1.964, 9.177, 6.308], [6.437, 9.807, 9.713], [5.699, 9.626, 14.018], [1.657, 3.068, 8.073], [7.347, 8.009, 7.996], [10.08, 2.585, 10.367], [7.198, 7.653, 10.777], [6.373, 9.893, 6.277], [1.993, 5.205, 11.851], [9.233, 6.521, 12.042], [0.084, 8.868, 10.32], [0.985, 2.749, 5.059], [1.237, 5.369, 5.185], [8.698, 2.008, 9.669], [6.233, 7.219, 5.804], [6.572, 4.59, 5.744], [0.334, 4.105, 5.756], [7.721, 8.139, 13.394], [1.186, 4.592, 16.498], [2.15, 8.192, 23.0], [0.387, 3.259, 24.815], [3.899, 7.078, 23.286], [5.645, 5.672, 22.801], [0.378, 1.59, 21.181], [3.746, 1.68, 21.123], [7.404, 0.452, 24.752], [5.505, 0.266, 20.623], [3.895, 3.263, 24.813], [0.394, 0.45, 24.758], [3.893, 1.828, 23.288], [8.197, 9.228, 17.875], [0.399, 7.076, 23.293], [8.987, 5.431, 20.602], [7.391, 3.262, 24.811], [7.52, 1.704, 21.081], [0.418, 4.344, 20.944], [2.046, 1.586, 19.185], [9.561, 1.653, 16.123], [9.142, 4.411, 24.388], [4.124, 0.128, 16.199], [5.682, 5.854, 20.706], [2.138, 0.415, 22.803], [8.984, 0.198, 20.723], [1.841, 9.443, 18.431], [7.532, 2.683, 19.174], [2.141, 4.41, 24.388], [2.124, 0.179, 20.654], [5.643, 2.943, 22.993], [0.381, 7.837, 19.45], [3.892, 5.702, 24.754], [0.389, 1.825, 23.286], [3.906, 8.511, 24.815], [4.298, 8.738, 15.248], [7.275, 9.688, 20.417], [5.644, 4.412, 24.382], [7.399, 8.511, 24.813], [5.65, 8.195, 22.991], [2.378, 5.966, 17.461], [9.27, 1.392, 19.128], [9.142, 5.671, 22.807], [2.277, 5.457, 20.748], [7.082, 4.394, 20.263], [9.152, 9.664, 24.384], [9.153, 8.193, 22.999], [4.152, 4.422, 20.342], [5.249, 2.426, 15.201], [7.448, 6.716, 21.259], [0.404, 8.508, 24.82], [5.586, 1.919, 19.346], [3.721, 2.763, 19.299], [0.385, 2.886, 19.592], [7.395, 1.827, 23.282], [5.652, 9.66, 24.383], [5.386, 9.869, 18.631], [3.816, 9.71, 20.705], [5.647, 0.419, 22.801], [7.39, 5.704, 24.76], [7.399, 7.078, 23.287], [3.896, 0.452, 24.756], [2.14, 2.939, 23.003], [9.148, 0.418, 22.796], [2.136, 5.667, 22.805], [0.526, 6.867, 21.174], [2.224, 9.293, 15.156], [3.888, 6.742, 21.23], [2.099, 7.866, 12.399], [0.393, 5.7, 24.765], [2.151, 9.661, 24.388], [7.4, 1.207, 17.39], [9.141, 2.946, 22.994], [2.133, 6.774, 19.235], [9.282, 6.786, 19.22], [0.664, 7.304, 17.188], [1.441, 4.341, 14.861], [5.898, 8.25, 16.528], [1.426, 8.935, 16.75], [3.557, 1.565, 15.313], [4.26, 5.306, 17.066], [5.234, 3.947, 16.336], [3.934, 7.164, 14.092], [3.154, 7.693, 16.758], [2.643, 6.566, 13.071], [10.374, 9.818, 16.63], [9.968, 4.107, 10.901], [8.566, 0.268, 16.725], [10.206, 1.552, 11.602], [3.961, 2.802, 17.209], [6.489, 8.6, 18.176], [0.019, 0.529, 13.926], [0.218, 9.567, 20.486], [10.315, 9.43, 11.826], [9.957, 5.872, 10.594], [3.416, 1.048, 13.704], [1.424, 5.987, 14.298], [2.061, 4.184, 18.973], [6.618, 3.805, 17.403], [7.934, 10.064, 15.296], [3.776, 3.168, 11.044], [1.695, 1.57, 15.807], [6.053, 7.094, 19.054]]}, "notes_on_the_results": {"note": "This is one small cell. Its step scatters from cell to cell by 0.6 to 1.2 V, depending on the layer, so only the mean of many is a prediction. A state's shares are as the DFT code divides it among the atoms, and another division would give other shares. In 26 of the 107 cells in the mean, cutting 3 bonds or fewer would part the two films. The other 81 have a mean shift of −0.27 ± 0.08 V."}, "run_times": ["melt and quench of 2 cells with the learned potential PET-MAD, 64 runs (174 atoms): 2,150 to 5,982 s each on 4 vCPUs (AMD EPYC, Intel Xeon).", "r²SCAN relaxation, 128 runs (174 atoms): 134 to 1,128 s each on 16 vCPUs (AMD EPYC, Intel Xeon).", "HSE06 single point (174 atoms): 727 s on 16 vCPUs (AMD EPYC)."]}